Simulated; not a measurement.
{"material": "amorphous Ge₀.₈Si₀.₂O₂ on Si", "family": "amorphous insulators on silicon, germanium and other cubic channels", "design": {"channel": "Si", "host": "Ge", "guest": "Si", "share": 0.2, "nitrogen": 0}, "what": "one periodic stack of amorphous Ge₀.₈Si₀.₂O₂ and Si(001), with two interfaces", "formula": "Ge32O96Si96", "method": "A stack is periodic, with two abrupt interfaces on Si(001), and has no native oxide, interlayer, hydrogen or fixed charge. The insulator has just enough extra anions to take the electrons of the faces' cut bonds. The insulator was melted and quenched between the faces by the learned potential PET-MAD, with every mass set to 25 u, under restraints that keep the channel whole, its back bonds free of anions, the anions apart and the film unpolarised. Then r²SCAN relaxed it for up to about eight steps at one k-point, with the channel's inner planes held, and lined up the two sides by the potentials at their atoms. The insulator's edges are medians over 6 cells of the glass alone, which PET-MAD quenched and r²SCAN relaxed. They are from PBE0 with 1/ε∞ of exact exchange, in one snapshot of PET-MAD's zero-point and 300 K vibrations. The channel's edges are HSE06's at r²SCAN's lattice, with the valence edge raised as spin–orbit coupling raises r²SCAN's. The code is our DFT code, but for the channel's lattice and spin–orbit shift and the glass's ε∞, which are VASP's.", "check_against_measurements": {"summary": "This method failed its check, against internal photoemission from one group on 12 channels and photoemission from seven groups on silicon. Between channels, a change in the insulator's conduction edge over the channel's valence edge was 0.68 eV off (root mean square), where 0.5 was allowed and predicting no change gives 0.70. A change of insulator was 0.69 eV off for electrons, against 0.64, and 0.87 for holes, against 0.92. Without silica, both were about twice as far off as predicting no change. Against internal photoemission, the conduction edges of insulators other than silica lay 0.5 eV too low on silicon, on average, and 0.5 eV too high on germanium. Barriers for holes were 0.7 eV too high on average, and Al₂O₃'s and HfO₂'s on silicon 0.9 to 2.3 eV too high. Nine of the alloy channels weren't compared, SiGe among them. The channel's gap, which the barrier for electrons subtracts, is unchecked, as are the density, the permittivity and the bonds.", "properties": {}}, "caveats": ["The potential feels no long-range field, and it sets where the ions near the interface end up, and so the interface's dipole. Melting eight pairs again in r²SCAN moved their mean barriers by up to 0.7 eV, and the standard errors leave that out.", "A stack has a gap if r²SCAN gives it over 0.3 eV at its one k-point. The others are averaged in, and the mean is unsound if they are the majority.", "By our own rule, a cell is partly crystallised if its cations' strongest Bragg peak is over half a perfect crystal's. Glassy ones have 0.15 to 0.4 of it, and some lie between.", "The hybrid's gaps of these glasses can miss those of real films by about 2 eV either way. Silica's is 9.9 eV against a measured 8.9 (Afanas'ev and Stesmans, 2000)."], "this_stack": {"electron_barrier_ev": null, "hole_barrier_ev": null, "r2scan_gap_at_one_k_point_ev": 0.044}, "mean_of_all_stacks": {"electron_barrier_ev": null, "hole_barrier_ev": null, "percent_with_a_gap": 40.0}, "partly_crystallised": false, "strongest_bragg_peak_of_the_cations": 0.208, "mean_atom_of_the_channel_faces": {"bonds_to_insulator_anions": 2.125, "bonds_to_insulator_cations": 0.0, "bonds_along_the_face": 0.0, "share_with_under_four_bonds": 0.0}, "largest_force_left_ev_angstrom": 0.111, "quench_ps": 14.4, "structure_from_learned_potential": {"lattice_angstrom": [[10.88, 0.0, 0.0], [0.0, 10.88, 0.0], [0.0, 0.0, 32.856]], "sites_fractional": [["Si", 0.9768, 0.9818, 0.4174], ["Si", 0.2729, 0.2719, 0.4204], ["Si", 0.991, 0.4901, 0.4143], ["Si", 0.2617, 0.7885, 0.4095], ["Si", 0.4854, 0.9726, 0.4137], ["Si", 0.7718, 0.2963, 0.4135], ["Si", 0.4805, 0.484, 0.4142], ["Si", 0.7722, 0.7664, 0.4163], ["Si", 0.1304, 0.3727, 0.3748], ["Si", 0.3784, 0.1277, 0.3762], ["Si", 0.1216, 0.8934, 0.3699], ["Si", 0.3709, 0.63, 0.3741], ["Si", 0.6264, 0.3882, 0.3712], ["Si", 0.8718, 0.1321, 0.3769], ["Si", 0.629, 0.87, 0.3722], ["Si", 0.8837, 0.6321, 0.3722], ["Si", 0.0015, 0.2494, 0.3332], ["Si", 0.2553, 0.0107, 0.3309], ["Si", 0.0055, 0.7551, 0.3305], ["Si", 0.2494, 0.5011, 0.3321], ["Si", 0.5027, 0.2513, 0.3326], ["Si", 0.7504, 0.0044, 0.3328], ["Si", 0.5005, 0.7483, 0.3315], ["Si", 0.7555, 0.5085, 0.3309], ["Si", 0.125, 0.125, 0.2897], ["Si", 0.375, 0.375, 0.2897], ["Si", 0.125, 0.625, 0.2897], ["Si", 0.375, 0.875, 0.2897], ["Si", 0.625, 0.125, 0.2897], ["Si", 0.875, 0.375, 0.2897], ["Si", 0.625, 0.625, 0.2897], ["Si", 0.875, 0.875, 0.2897], ["Si", 0.0, 0.0, 0.2483], ["Si", 0.25, 0.25, 0.2483], ["Si", 0.0, 0.5, 0.2483], ["Si", 0.25, 0.75, 0.2483], ["Si", 0.5, 0.0, 0.2483], ["Si", 0.75, 0.25, 0.2483], ["Si", 0.5, 0.5, 0.2483], ["Si", 0.75, 0.75, 0.2483], ["Si", 0.125, 0.375, 0.207], ["Si", 0.375, 0.125, 0.207], ["Si", 0.125, 0.875, 0.207], ["Si", 0.375, 0.625, 0.207], ["Si", 0.625, 0.375, 0.207], ["Si", 0.875, 0.125, 0.207], ["Si", 0.625, 0.875, 0.207], ["Si", 0.875, 0.625, 0.207], ["Si", 0.0, 0.25, 0.1656], ["Si", 0.25, 0.0, 0.1656], ["Si", 0.0, 0.75, 0.1656], ["Si", 0.25, 0.5, 0.1656], ["Si", 0.5, 0.25, 0.1656], ["Si", 0.75, 0.0, 0.1656], ["Si", 0.5, 0.75, 0.1656], ["Si", 0.75, 0.5, 0.1656], ["Si", 0.125, 0.125, 0.1242], ["Si", 0.375, 0.375, 0.1242], ["Si", 0.125, 0.625, 0.1242], ["Si", 0.375, 0.875, 0.1242], ["Si", 0.625, 0.125, 0.1242], ["Si", 0.875, 0.375, 0.1242], ["Si", 0.625, 0.625, 0.1242], ["Si", 0.875, 0.875, 0.1242], ["Si", 0.9953, 0.9986, 0.0832], ["Si", 0.252, 0.2453, 0.0829], ["Si", 0.9977, 0.5006, 0.0856], ["Si", 0.2438, 0.7577, 0.0831], ["Si", 0.4962, 0.0014, 0.0817], ["Si", 0.7439, 0.253, 0.0829], ["Si", 0.5017, 0.5045, 0.0803], ["Si", 0.7576, 0.7407, 0.0811], ["Si", 0.1404, 0.3938, 0.05], ["Si", 0.3554, 0.1129, 0.0379], ["Si", 0.1018, 0.8642, 0.0406], ["Si", 0.378, 0.6454, 0.0423], ["Si", 0.6254, 0.3729, 0.0376], ["Si", 0.8517, 0.1073, 0.0454], ["Si", 0.6403, 0.8825, 0.0441], ["Si", 0.8749, 0.5998, 0.0389], ["Si", 0.0071, 0.2259, 0.9654], ["Si", 0.1878, 0.0131, 0.999], ["Si", 0.0097, 0.7077, 0.9964], ["Si", 0.2339, 0.5305, 0.0059], ["Si", 0.5037, 0.2265, 0.0025], ["Si", 0.7195, 0.0255, 0.996], ["Si", 0.5057, 0.7815, 0.0023], ["Si", 0.806, 0.4274, 0.9967], ["Ge", 0.6798, 0.1753, 0.8248], ["Ge", 0.3348, 0.4615, 0.5665], ["O", 0.8877, 0.3323, 0.8753], ["O", 0.6872, 0.8129, 0.6651], ["O", 0.6662, 0.1153, 0.5177], ["O", 0.2561, 0.1207, 0.908], ["Ge", 0.5152, 0.5058, 0.733], ["Ge", 0.6342, 0.8795, 0.6189], ["O", 0.6568, 0.4768, 0.7075], ["Ge", 0.8941, 0.728, 0.8999], ["Ge", 0.6068, 0.7047, 0.839], ["O", 0.697, 0.5997, 0.8108], ["Ge", 0.2847, 0.2143, 0.5185], ["Ge", 0.1694, 0.6737, 0.7493], ["O", 0.4575, 0.5263, 0.5389], ["O", 0.9159, 0.2196, 0.4969], ["O", 0.9855, 0.0101, 0.6241], ["O", 0.1676, 0.7588, 0.4467], ["O", 0.4569, 0.6987, 0.8196], ["Si", 0.5136, 0.6494, 0.9288], ["O", 0.6291, 0.0278, 0.708], ["O", 0.4875, 0.9118, 0.7735], ["Si", 0.7417, 0.913, 0.7978], ["Ge", 0.7584, 0.2396, 0.504], ["Ge", 0.7269, 0.2876, 0.5917], ["O", 0.2724, 0.7884, 0.7629], ["O", 0.1308, 0.6212, 0.9859], ["O", 0.7208, 0.6898, 0.4516], ["Ge", 0.3367, 0.8607, 0.9349], ["O", 0.6991, 0.275, 0.4561], ["Si", 0.1788, 0.4125, 0.7844], ["Ge", 0.655, 0.4435, 0.8161], ["O", 0.0695, 0.9888, 0.7585], ["O", 0.8506, 0.1864, 0.5972], ["O", 0.8828, 0.3912, 0.4243], ["O", 0.3014, 0.5763, 0.4803], ["O", 0.2066, 0.927, 0.9575], ["O", 0.0882, 0.1274, 0.9921], ["O", 0.448, 0.1705, 0.7534], ["Ge", 0.7798, 0.4323, 0.9022], ["O", 0.5146, 0.5021, 0.93], ["Ge", 0.4885, 0.024, 0.7355], ["O", 0.6913, 0.0538, 0.7903], ["O", 0.43, 0.1779, 0.4947], ["O", 0.7439, 0.1047, 0.8678], ["O", 0.2205, 0.2375, 0.4641], ["Ge", 0.1076, 0.9128, 0.6348], ["Ge", 0.4034, 0.3941, 0.9367], ["O", 0.3513, 0.1709, 0.5686], ["O", 0.0486, 0.5363, 0.4577], ["O", 0.5026, 0.967, 0.6245], ["O", 0.9142, 0.3128, 0.9933], ["Ge", 0.7293, 0.8995, 0.7081], ["O", 0.5811, 0.6951, 0.9703], ["O", 0.9293, 0.0111, 0.5447], ["O", 0.3714, 0.7019, 0.9291], ["Ge", 0.4349, 0.2399, 0.6062], ["O", 0.7573, 0.9605, 0.5989], ["O", 0.1553, 0.1188, 0.53], ["O", 0.3911, 0.1797, 0.6536], ["O", 0.4104, 0.3979, 0.6081], ["O", 0.9392, 0.156, 0.8088], ["O", 0.1736, 0.3911, 0.6617], ["O", 0.7227, 0.2886, 0.9305], ["O", 0.9171, 0.405, 0.6936], ["Si", 0.246, 0.4578, 0.6986], ["O", 0.2934, 0.3351, 0.8031], ["O", 0.2375, 0.5693, 0.5889], ["O", 0.3136, 0.3707, 0.8937], ["O", 0.5965, 0.6949, 0.8916], ["Ge", 0.9801, 0.2887, 0.8357], ["O", 0.8868, 0.9289, 0.7072], ["O", 0.8567, 0.5735, 0.8868], ["O", 0.1124, 0.8839, 0.6868], ["Ge", 0.4275, 0.7633, 0.7719], ["O", 0.382, 0.374, 0.4214], ["O", 0.5253, 0.2217, 0.8338], ["O", 0.2527, 0.3697, 0.5326], ["O", 0.3722, 0.8787, 0.4253], ["O", 0.8736, 0.8766, 0.4245], ["Ge", 0.3948, 0.2088, 0.8023], ["O", 0.6086, 0.1225, 0.9988], ["Ge", 0.2481, 0.0256, 0.8644], ["Ge", 0.009, 0.0103, 0.8075], ["Ge", 0.0572, 0.291, 0.686], ["Ge", 0.1923, 0.7125, 0.571], ["O", 0.6464, 0.431, 0.869], ["Ge", 0.7726, 0.4264, 0.6771], ["Si", 0.5319, 0.0713, 0.5006], ["O", 0.1039, 0.3175, 0.9427], ["O", 0.5542, 0.016, 0.4548], ["Si", 0.0203, 0.8879, 0.7254], ["O", 0.886, 0.9088, 0.8091], ["O", 0.745, 0.0138, 0.9475], ["O", 0.4613, 0.2581, 0.9558], ["O", 0.6706, 0.849, 0.835], ["O", 0.1032, 0.6897, 0.5268], ["O", 0.3057, 0.445, 0.9745], ["O", 0.9432, 0.7434, 0.9547], ["Ge", 0.0134, 0.0949, 0.5082], ["O", 0.9393, 0.1454, 0.9308], ["O", 0.0275, 0.7482, 0.7454], ["Si", 0.8801, 0.0394, 0.5906], ["O", 0.7443, 0.3114, 0.803], ["O", 0.4842, 0.7336, 0.501], ["O", 0.53, 0.4339, 0.7807], ["O", 0.5233, 0.5291, 0.4589], ["O", 0.7846, 0.4946, 0.9539], ["O", 0.207, 0.6012, 0.7032], ["Si", 0.4444, 0.5918, 0.495], ["Ge", 0.3761, 0.0199, 0.6517], ["O", 0.376, 0.969, 0.7019], ["O", 0.3207, 0.804, 0.5633], ["O", 0.594, 0.2114, 0.6039], ["O", 0.7341, 0.3492, 0.5425], ["O", 0.3124, 0.0816, 0.8197], ["O", 0.5842, 0.7728, 0.5823], ["O", 0.2463, 0.9829, 0.6241], ["O", 0.0401, 0.3936, 0.801], ["O", 0.0324, 0.0205, 0.4611], ["O", 0.4423, 0.8928, 0.9747], ["O", 0.7168, 0.8326, 0.7564], ["O", 0.4884, 0.9675, 0.532], ["O", 0.2009, 0.5604, 0.7866], ["O", 0.1179, 0.2383, 0.8572], ["Ge", 0.7818, 0.1471, 0.9174], ["O", 0.743, 0.4122, 0.6263], ["Ge", 0.472, 0.8164, 0.5463], ["O", 0.3394, 0.9049, 0.8839], ["Ge", 0.1932, 0.2674, 0.9019], ["O", 0.1042, 0.97, 0.8485], ["O", 0.1742, 0.3779, 0.7355], ["Ge", 0.1535, 0.6357, 0.4802], ["O", 0.3939, 0.4415, 0.705], ["O", 0.4933, 0.6648, 0.7347], ["O", 0.0923, 0.7789, 0.6059]]}, "structure_after_r2scan": {"lattice_angstrom": [[10.88, 0.0, 0.0], [0.0, 10.88, 0.0], [0.0, 0.0, 32.856]], "sites_fractional": [["Si", 0.9786, 0.978, 0.416], ["Si", 0.2741, 0.2679, 0.4194], ["Si", 0.9906, 0.4856, 0.4142], ["Si", 0.2648, 0.7856, 0.4096], ["Si", 0.4876, 0.969, 0.413], ["Si", 0.7731, 0.2923, 0.412], ["Si", 0.4816, 0.479, 0.4128], ["Si", 0.7722, 0.7661, 0.4165], ["Si", 0.1304, 0.3705, 0.3742], ["Si", 0.3798, 0.1246, 0.3754], ["Si", 0.1231, 0.8887, 0.37], ["Si", 0.3724, 0.6277, 0.3744], ["Si", 0.6276, 0.385, 0.3704], ["Si", 0.8739, 0.1295, 0.3766], ["Si", 0.6301, 0.869, 0.3709], ["Si", 0.884, 0.6294, 0.3723], ["Si", 0.001, 0.2486, 0.3327], ["Si", 0.2543, 0.0083, 0.3309], ["Si", 0.0044, 0.7534, 0.3306], ["Si", 0.2495, 0.5008, 0.3323], ["Si", 0.5022, 0.25, 0.3321], ["Si", 0.7515, 0.0039, 0.3324], ["Si", 0.4999, 0.7471, 0.3314], ["Si", 0.7553, 0.5078, 0.3307], ["Si", 0.125, 0.125, 0.2897], ["Si", 0.375, 0.375, 0.2897], ["Si", 0.125, 0.625, 0.2897], ["Si", 0.375, 0.875, 0.2897], ["Si", 0.625, 0.125, 0.2897], ["Si", 0.875, 0.375, 0.2897], ["Si", 0.625, 0.625, 0.2897], ["Si", 0.875, 0.875, 0.2897], ["Si", 0.0, 0.0, 0.2483], ["Si", 0.25, 0.25, 0.2483], ["Si", 0.0, 0.5, 0.2483], ["Si", 0.25, 0.75, 0.2483], ["Si", 0.5, 0.0, 0.2483], ["Si", 0.75, 0.25, 0.2483], ["Si", 0.5, 0.5, 0.2483], ["Si", 0.75, 0.75, 0.2483], ["Si", 0.125, 0.375, 0.207], ["Si", 0.375, 0.125, 0.207], ["Si", 0.125, 0.875, 0.207], ["Si", 0.375, 0.625, 0.207], ["Si", 0.625, 0.375, 0.207], ["Si", 0.875, 0.125, 0.207], ["Si", 0.625, 0.875, 0.207], ["Si", 0.875, 0.625, 0.207], ["Si", 0.0, 0.25, 0.1656], ["Si", 0.25, 0.0, 0.1656], ["Si", 0.0, 0.75, 0.1656], ["Si", 0.25, 0.5, 0.1656], ["Si", 0.5, 0.25, 0.1656], ["Si", 0.75, 0.0, 0.1656], ["Si", 0.5, 0.75, 0.1656], ["Si", 0.75, 0.5, 0.1656], ["Si", 0.125, 0.125, 0.1242], ["Si", 0.375, 0.375, 0.1242], ["Si", 0.125, 0.625, 0.1242], ["Si", 0.375, 0.875, 0.1242], ["Si", 0.625, 0.125, 0.1242], ["Si", 0.875, 0.375, 0.1242], ["Si", 0.625, 0.625, 0.1242], ["Si", 0.875, 0.875, 0.1242], ["Si", 0.9976, 0.9977, 0.0829], ["Si", 0.2531, 0.2439, 0.083], ["Si", 0.0006, 0.4974, 0.0853], ["Si", 0.2455, 0.756, 0.0828], ["Si", 0.4981, 0.9993, 0.0814], ["Si", 0.7448, 0.2534, 0.0829], ["Si", 0.5031, 0.5041, 0.0801], ["Si", 0.7589, 0.7388, 0.081], ["Si", 0.1357, 0.3839, 0.0485], ["Si", 0.3569, 0.1112, 0.0378], ["Si", 0.1028, 0.862, 0.0403], ["Si", 0.3798, 0.6437, 0.0416], ["Si", 0.6255, 0.3714, 0.0369], ["Si", 0.8614, 0.1159, 0.0453], ["Si", 0.6421, 0.8792, 0.0433], ["Si", 0.876, 0.5967, 0.0386], ["Si", 0.0088, 0.2223, 0.9647], ["Si", 0.1914, 0.0099, 0.999], ["Si", 0.0107, 0.7045, 0.9967], ["Si", 0.2338, 0.5265, 0.0069], ["Si", 0.505, 0.2238, 0.0025], ["Si", 0.7246, 0.0274, 0.9973], ["Si", 0.5091, 0.7774, 0.0016], ["Si", 0.8059, 0.4251, 0.9967], ["Ge", 0.6871, 0.1631, 0.823], ["Ge", 0.3445, 0.4521, 0.5655], ["O", 0.8934, 0.335, 0.8721], ["O", 0.6928, 0.8026, 0.6624], ["O", 0.6699, 0.1082, 0.5172], ["O", 0.2577, 0.1183, 0.9059], ["Ge", 0.5245, 0.4955, 0.7299], ["Ge", 0.6407, 0.8678, 0.6157], ["O", 0.6681, 0.4698, 0.7047], ["Ge", 0.8977, 0.7223, 0.8997], ["Ge", 0.6134, 0.6918, 0.8373], ["O", 0.7013, 0.5874, 0.8078], ["Ge", 0.2893, 0.2066, 0.5169], ["Ge", 0.1778, 0.6633, 0.7452], ["O", 0.4646, 0.5189, 0.5375], ["O", 0.9193, 0.2114, 0.4953], ["O", 0.9907, 0.9982, 0.6216], ["O", 0.1746, 0.7551, 0.448], ["O", 0.4643, 0.6877, 0.8166], ["Si", 0.5151, 0.6455, 0.9276], ["O", 0.638, 0.018, 0.7055], ["O", 0.4955, 0.9007, 0.7701], ["Si", 0.7494, 0.9005, 0.7953], ["Ge", 0.7615, 0.2312, 0.5016], ["Ge", 0.7334, 0.2755, 0.5891], ["O", 0.2809, 0.7759, 0.76], ["O", 0.1322, 0.6191, 0.9868], ["O", 0.7151, 0.6942, 0.4521], ["Ge", 0.3411, 0.8584, 0.9345], ["O", 0.6993, 0.2663, 0.4544], ["Si", 0.1829, 0.3996, 0.7792], ["Ge", 0.6595, 0.4314, 0.8138], ["O", 0.0742, 0.98, 0.7567], ["O", 0.8578, 0.176, 0.5955], ["O", 0.8816, 0.3886, 0.4249], ["O", 0.3052, 0.5635, 0.4795], ["O", 0.2112, 0.9255, 0.957], ["O", 0.0908, 0.1227, 0.9908], ["O", 0.4528, 0.1568, 0.75], ["Ge", 0.7792, 0.4258, 0.9005], ["O", 0.5165, 0.4982, 0.9287], ["Ge", 0.4955, 0.0119, 0.7318], ["O", 0.6998, 0.0416, 0.7885], ["O", 0.4337, 0.1682, 0.4932], ["O", 0.7486, 0.0948, 0.8668], ["O", 0.2235, 0.2328, 0.4635], ["Ge", 0.1143, 0.9039, 0.6323], ["Ge", 0.4031, 0.3927, 0.9366], ["O", 0.3599, 0.1618, 0.5669], ["O", 0.0506, 0.5319, 0.4571], ["O", 0.5084, 0.9546, 0.621], ["O", 0.9114, 0.3062, 0.9924], ["Ge", 0.7365, 0.8887, 0.7053], ["O", 0.5837, 0.6916, 0.9688], ["O", 0.9354, 0.0022, 0.5422], ["O", 0.3737, 0.6993, 0.9283], ["Ge", 0.4437, 0.2299, 0.6045], ["O", 0.7637, 0.9506, 0.5968], ["O", 0.159, 0.1133, 0.5292], ["O", 0.3994, 0.1677, 0.6517], ["O", 0.4235, 0.3886, 0.6067], ["O", 0.9438, 0.1462, 0.8083], ["O", 0.1872, 0.3833, 0.6564], ["O", 0.7224, 0.2813, 0.9265], ["O", 0.928, 0.3994, 0.69], ["Si", 0.2565, 0.4492, 0.694], ["O", 0.2987, 0.3231, 0.7974], ["O", 0.2494, 0.5596, 0.5891], ["O", 0.3157, 0.3674, 0.8931], ["O", 0.5958, 0.6896, 0.8895], ["Ge", 0.9838, 0.2833, 0.8332], ["O", 0.894, 0.919, 0.7047], ["O", 0.8474, 0.572, 0.8854], ["O", 0.121, 0.8804, 0.6847], ["Ge", 0.4361, 0.7521, 0.769], ["O", 0.3826, 0.3701, 0.4209], ["O", 0.532, 0.2114, 0.8299], ["O", 0.2591, 0.3607, 0.5328], ["O", 0.3745, 0.8771, 0.4254], ["O", 0.8735, 0.8753, 0.4249], ["Ge", 0.4009, 0.1973, 0.7988], ["O", 0.6116, 0.1223, 0.9965], ["Ge", 0.2529, 0.0213, 0.8631], ["Ge", 0.0143, 0.0014, 0.8058], ["Ge", 0.0696, 0.2846, 0.6797], ["Ge", 0.2015, 0.7007, 0.5703], ["O", 0.6454, 0.4233, 0.8665], ["Ge", 0.7827, 0.4179, 0.6739], ["Si", 0.5367, 0.0628, 0.4992], ["O", 0.1054, 0.3141, 0.9419], ["O", 0.5615, 0.0091, 0.4535], ["Si", 0.0278, 0.88, 0.7228], ["O", 0.8936, 0.8972, 0.8069], ["O", 0.7518, 0.0102, 0.9487], ["O", 0.4593, 0.2567, 0.9562], ["O", 0.6787, 0.8352, 0.8322], ["O", 0.1112, 0.6763, 0.5268], ["O", 0.304, 0.4483, 0.9728], ["O", 0.9458, 0.7358, 0.9539], ["Ge", 0.0192, 0.0882, 0.506], ["O", 0.943, 0.1444, 0.9289], ["O", 0.0365, 0.7391, 0.7418], ["Si", 0.8862, 0.0292, 0.5879], ["O", 0.7512, 0.3002, 0.8014], ["O", 0.4836, 0.7252, 0.4986], ["O", 0.5379, 0.4203, 0.7769], ["O", 0.5289, 0.5195, 0.4576], ["O", 0.7871, 0.4854, 0.9525], ["O", 0.2174, 0.5924, 0.699], ["Si", 0.4487, 0.582, 0.4932], ["Ge", 0.3829, 0.0084, 0.6482], ["O", 0.3852, 0.9541, 0.698], ["O", 0.3282, 0.7953, 0.5635], ["O", 0.6031, 0.1997, 0.6043], ["O", 0.7387, 0.3402, 0.5407], ["O", 0.3173, 0.0735, 0.8177], ["O", 0.5917, 0.7611, 0.5792], ["O", 0.2506, 0.9774, 0.6213], ["O", 0.0444, 0.3802, 0.7958], ["O", 0.0404, 0.0138, 0.4594], ["O", 0.4475, 0.8902, 0.9739], ["O", 0.7252, 0.8214, 0.7535], ["O", 0.4939, 0.9581, 0.5305], ["O", 0.2051, 0.5473, 0.7815], ["O", 0.1231, 0.2393, 0.8551], ["Ge", 0.7852, 0.139, 0.9167], ["O", 0.7505, 0.4015, 0.6237], ["Ge", 0.4771, 0.8066, 0.5439], ["O", 0.3437, 0.9021, 0.8833], ["Ge", 0.1942, 0.2652, 0.9008], ["O", 0.1102, 0.9635, 0.8466], ["O", 0.1796, 0.3678, 0.7299], ["Ge", 0.1594, 0.6276, 0.4792], ["O", 0.4034, 0.4312, 0.7019], ["O", 0.501, 0.6539, 0.7315], ["O", 0.1021, 0.7659, 0.6059]]}, "definitions": "The barrier for holes is the channel's valence edge less the insulator's, and that for electrons is the insulator's conduction edge less the channel's. By our own rule, the glass's valence edge passes over one filled level for every 20 anions, which in oxides usually puts it 0.2 to 0.7 eV under the highest, and with nitrogen can put it further. Its conduction edge passes over up to as many empty levels that are spread over fewer than ten atoms.", "notes_on_the_results": {"why_null": "Most of this design's stacks have no gap, so charge can cross their interfaces and pin the line-up. The mean barriers are left null, as are those of each stack with no gap."}, "run_times": ["r²SCAN and HSE06 on the channel's crystal in our DFT code (8 atoms): 26 s on 16 vCPUs (Intel Xeon).", "melt, quench and vibrations of the glass with PET-MAD, 6 runs (120 atoms): 2,340 to 3,196 s each on 4 vCPUs (AMD EPYC).", "r²SCAN relaxation of the glass in our DFT code, 6 runs (120 atoms): 107 to 389 s each on 16 vCPUs (AMD EPYC, Intel Xeon).", "levels of the glass in our DFT code, once with HSE06 and twice with dielectric-dependent PBE0, 6 runs (120 atoms): 426 to 855 s each on 16 vCPUs (AMD EPYC, Intel Xeon).", "melt and quench of the insulator on the channel with PET-MAD, 10 runs (224 atoms): 963 to 1,662 s each on 16 vCPUs (AMD EPYC, Intel Xeon).", "r²SCAN relaxation of the stack in our DFT code, 10 runs (224 atoms): 125 to 294 s each on 16 vCPUs (AMD EPYC, Intel Xeon)."]}